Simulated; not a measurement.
{"formula": "Cs2ThO3", "space_group": "C2/m", "property": "spin–orbit splittings at the band edges", "method": {"name": "r²SCAN with spin–orbit coupling", "program": "dft", "known_error": "In our tests on 11 semiconductors with no atom heavier than tellurium, r²SCAN's split-off energies were typically 5% under the measured ones (in Carrier and Wei, arXiv:cond-mat/0403409), while its gaps are usually too narrow, and its spin splittings have had only one test against measurement (Sakano et al., arXiv:1205.3005)."}, "notes": ["The bands, and so the gap, were made self-consistent with spin–orbit coupling, with no atom moved.", "The crystal has an inversion, which with time reversal keeps every level twofold, so no band's spins are split.", "Coordinates of k are in the reciprocal axes of the conventional cell.", "The remaining notes are on the crystal's structure and ground state.", "The gap in r²SCAN is typically 20 to 30% too narrow, by our tests.", "With spin–orbit coupling a gap in r²SCAN is usually too narrow, so it needn't be nearer the real one than the gap without."], "caution": "The crystal's structure or ground state is in some doubt; see the notes after the results.", "structure": {"cell": {"a": 6.647, "b": 11.465, "c": 7.401, "beta": 107.72}, "sites": [["Cs", "2a", 0, 0, 0], ["Cs", "2d", 0, 0.5, 0.5], ["Cs", "4g", 0, 0.341, 0], ["Th", "4h", 0, 0.1668, 0.5], ["O", "4i", 0.1503, 0, 0.6767], ["O", "8j", 0.2311, 0.2059, 0.3193]], "relaxed_in": "r²SCAN", "starting_structure": "a calculated one from the Alexandria database"}, "values": {"r²SCAN_gap_without_the_coupling_eV": 3.45, "r²SCAN_gap_with_the_coupling_eV": 3.33, "valence_top_at": "near k = (0, 0.54, 0)", "conduction_bottom_at": "zone-boundary point k = (0.5, 0.5, −0.5)", "valence_spin_splitting_meV": 0, "valence_spin_splitting_coefficient_α_eV_Å": 0, "conduction_spin_splitting_meV": 0, "conduction_spin_splitting_coefficient_α_eV_Å": 0}, "ground_state": {"method": "r²SCAN", "program": "dft", "energy_above_hull_meV_per_atom": 0, "magnetic_order": "none"}, "notes_on_the_results": {"notes": ["Without the coupling, neither edge is a threefold level that lies clear of the other bands, so no split-off energy is given.", "The remaining notes are on the crystal's structure and ground state.", "Learned potentials relaxed some other structures of this formula and put them higher, and DFT didn't calculate them, so one may still be lower."]}, "run_times": {"this_property": ["r²SCAN+SOC single point with band energies (12 atoms, 32 k-points, with a search for the band edges over many further k-points): 15 s on 16 vCPUs (Intel Xeon)."]}}